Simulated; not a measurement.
{"formula": "Ti5NbIr6", "space_group": "Immm", "property": "Bader charges", "method": {"name": "r²SCAN, with Bader's analysis of the density", "program": "our DFT code", "known_error": "In our tests on over 100 crystals, our DFT code's and VASP's mean charges of an element differed by 0.01 e in the median, and by about 0.3 e at most, in perchlorates, where our DFT code's match a calculation with all the electrons."}, "notes": ["Sites are numbered by element in the order of the structure's list, and are given only where an element's atoms differ by 0.05 e or more.", "A Bader charge is not an oxidation state: in a salt it's usually smaller, and in an alloy it also counts how the atoms share the space.", "Our own script averages the atoms' charges, and gives any maximum of the density on a bond between two like atoms of a non-metal or metalloid to those atoms.", "Electrons between the atoms, as in an electride, count as an atom's unless the density has a maximum there.", "The values leave out spin–orbit coupling."], "structure": {"cell": {"a": 4.189, "b": 7.019, "c": 12.233}, "sites": [["Ti", "2a", 0, 0, 0], ["Ti", "4i", 0, 0, 0.3552], ["Ti", "4j", 0.5, 0, 0.1847], ["Nb", "2d", 0.5, 0, 0.5], ["Ir", "4h", 0, 0.2851, 0.5], ["Ir", "8l", 0, 0.2278, 0.1681]], "relaxed_in": "r²SCAN", "starting_structure": "a calculated one from the Alexandria database"}, "values": {"mean_charges_e": {"Ti": 1.53, "Nb": 1.0, "Ir": -1.44}, "charges_of_unlike_sites_e": {"Ti1": 1.59, "Ti2": 1.46, "Ti3": 1.58}, "mean_basin_volumes_Å3": {"Ti": 8.8, "Nb": 13.7, "Ir": 20.4}}, "ground_state": {"method": "r²SCAN", "program": "our DFT code", "energy_above_hull_meV_per_atom": 0, "magnetic_order": "none"}, "run_times": {"this_property": ["Our DFT code, r²SCAN single point with Bader charges (12 atoms, 480 k-points): 68 s on 4 vCPUs (Intel Xeon)."]}}